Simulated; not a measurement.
{"series": "The resistivity of foreign atoms on the Cr site of Cr3Si", "what_changes": "the foreign element", "about": "These values are gathered from the members' own records, and the series may have further members that aren't given here. A pair of members is compared in the methods that have both. The methods disagree on it if two put it in opposite orders, each by more than any stated margin, and it's otherwise too close to tell if one is within that margin. Signs are counted likewise. A percentage is null where the mean size is within the margin. Agreement between methods doesn't show that they're right.", "quantities": [{"quantity": "the added resistivity in the dilute limit, in µΩ·cm per at.%, as a mean over directions", "methods_and_checks": ["The cold residual resistivity of a lone relaxed defect, by plane-wave PAW DFT, with no spin–orbit coupling. This method passed its lab check on elemental metals. The main method differed from the measured residual resistivities of 67 solutes and vacancies, in 12 elemental metals, by 30% on average, where our limit for passing is 35%. The 6 vacancies were off by a factor of 1.6 on average (5 too high), and the 12 solutes in cobalt by a factor of 1.6 on average (11 too low). The worst was a magnetic solute, too low by a factor of 4.9 in r²SCAN, but within a quarter in three other functionals. The main method differed from 6 less certain values, among them Ru's only two, by a factor of 2.3 on average. We found no measurement for Rh, Ir or a compound."], "members": [{"member": "C bound to a vacancy on the Cr site"}, {"member": "N bound to a vacancy on the Cr site"}, {"member": "O bound to a vacancy on the Cr site"}, {"member": "Cl"}]}]}